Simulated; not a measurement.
{"material": "AlN with Y on 16.7% of the cation sites, with the dopants in quasi-random arrangement 2, stress-free", "wanted": "its permittivity, stiffness and piezoelectric constants", "series": ["AlN with 8 Y on cation sites, in a cell of 48 formula units, stress-free: the dopants' arrangement changes", "AlN with 8 X on cation sites, in a cell of 48 formula units, with the dopants in quasi-random arrangement 2, stress-free: the element X changes", "AlN with n Y on cation sites, in a cell of 48 formula units, with the dopants in quasi-random arrangement 2, stress-free: the number n changes"], "method": "Plane-wave PAW DFT in our DFT code, at 0 K, in a neutral periodic cell of 48 formula units, Al40Y8N48, with a smooth cutoff centred at 570 eV (510 in HSE06). Structures were searched with the learned potential PET-MAD, and relaxed on the forces of r²SCAN+rVV10. The cations are in one fixed quasi-random arrangement. The cell's a and c are relaxed, and it keeps its hexagonal shape. Values in r²SCAN, PBEsol, LDA and HSE06 are each relaxed again in that functional, on its own lattice. Gaps are between the last filled and the first empty level on four k-points that include Γ, after a search for lower electronic states. Optical permittivities and Born charges are by perturbation theory, on k-points that our DFT code refines. The ions' harmonic response, the stiffness and the Berry phases are by finite differences on the k-point (¼, ¼, ¼), and in HSE06 on those four points.", "definitions": "Permittivities are relative and at fixed strain, stiffnesses are at fixed field, and piezoelectric constants are the proper ones. All are those of one domain, with no part from moving walls, hopping defects or a change of phase. Axis 3 is c, from a cation to the anion that it bonds along c, and the tensors are averaged about it. d33f = e33/C33 and e31f = e31 − e33·C13/C33 are a clamped film's, kt² = e33²/(e33² + ε₀·ε33·C33), and the sound speed is the longitudinal one at open circuit. The effective polar frequency is that at which one vibration with all the Born charges' strength would give the ions' part of the permittivity. The shifts are means along axis 3, for a field or a strain along it, and linearity is tested only there. Coordinations are Hoppe's effective ones.", "known_errors": ["Mean errors of r²SCAN+rVV10 against measurements at room temperature, with marks that were set beforehand: undoped wurtzites' stiffness, 5% on 15 values (mark 10%); undoped wurtzites' piezoelectric constants, 17% on 6 values (mark 20%); undoped wurtzites' static permittivity, 8% on 5 values (mark 15%); AlScN's stiffness, 5% on 14 values (mark 10%) and 8% on 6 changes with doping (mark 50%); AlScN's piezoelectric constants e, 10% on 11 values (mark 20%) and 22% on 2 changes with doping (mark 50%); AlScN's piezoelectric constants d, 13% on 7 values (mark 30%); d33 in wurtzite alloys other than AlScN, 57% on 4 values (mark 30%), which misses; their gain in d33, 37% on 6 changes with doping (mark 50%); AlN alloys' coupling, 36% on 7 values (mark 30%) and 65% on 2 changes with doping (mark 50%), which misses; AlN alloys' sound speed, 6% on 5 values (mark 7%) and 20% on 3 changes with doping (mark 50%); AlN alloys' static permittivity, 19% on 8 values (mark 20%); wurtzites' optical permittivity, 12% on 11 values (mark 10%) and 37% on 5 changes with doping (mark 50%), which misses.", "For AlN and its alloys alone, the sizes were off by these amounts: static permittivity −35 to +15% (9 values); constants e −13 to +24% (14 values); constants d −22 to +28% (9 values); coupling −4 to +94% (7 values); stiffness −16 to +14% (19 values); optical permittivity −6 to −3% (3 values).", "Most alloys' measured values are films' or resonators', and laboratories differ by up to about half, so that error may not all be the method's. Strained films, GaN's piezoelectric constants and hosts other than AlN, GaN and ZnO weren't checked against measurements.", "Against denser k-meshes, in three alloys, the semilocal permittivities, stiffnesses and e33 moved by 0.2% at most, and the shears' e by under 2%.", "In 8 polar cells VASP, along our DFT code's patterns of shifts, differed on average by 12.6% in the ions' part of ε33, 1.2% in e33 and 0.3% in C33.", "In 12 nitride alloys, the standard deviation between two or three quasi-random arrangements was 0 to 8% in e33, 1 to 12% in d33f and 0 to 5% in ε33."], "phases": {"wurtzite": {"static_permittivity_33": {"r²SCAN+rVV10": 11.0, "r²SCAN": 11.04, "PBEsol": 11.77, "LDA": 11.48, "HSE06": 10.98}, "static_permittivity_11": {"r²SCAN+rVV10": 9.19, "r²SCAN": 9.22, "PBEsol": 9.71, "LDA": 9.52, "HSE06": 9.05}, "optical_permittivity_33": {"r²SCAN+rVV10": 4.83, "r²SCAN": 4.81, "PBEsol": 5.29, "LDA": 5.19, "HSE06": 4.67}, "optical_permittivity_11": {"r²SCAN+rVV10": 4.73, "r²SCAN": 4.71, "PBEsol": 5.15, "LDA": 5.08, "HSE06": 4.57}, "e33_C_per_m2": {"r²SCAN+rVV10": 1.76, "r²SCAN": 1.71, "PBEsol": 1.87, "LDA": 1.93, "HSE06": 1.79}, "e31_C_per_m2": {"r²SCAN+rVV10": -0.66, "r²SCAN": -0.64, "PBEsol": -0.7, "LDA": -0.72, "HSE06": -0.66}, "e15_C_per_m2": {"r²SCAN+rVV10": -0.38, "r²SCAN": -0.36, "PBEsol": -0.39, "LDA": -0.41, "HSE06": -0.36}, "d33_pm_per_V": {"r²SCAN+rVV10": 9.0, "r²SCAN": 8.7, "PBEsol": 10.9, "LDA": 10.9, "HSE06": 9.4}, "d31_pm_per_V": {"r²SCAN+rVV10": -3.8, "r²SCAN": -3.6, "PBEsol": -4.5, "LDA": -4.5, "HSE06": -3.9}, "d15_pm_per_V": {"r²SCAN+rVV10": -3.9, "r²SCAN": -3.7, "PBEsol": -4.4, "LDA": -4.4, "HSE06": -3.7}, "d33f_pm_per_V": {"r²SCAN+rVV10": 6.0, "r²SCAN": 5.84, "PBEsol": 6.97, "LDA": 6.9, "HSE06": 6.21}, "e31f_C_per_m2": {"r²SCAN+rVV10": -1.37, "r²SCAN": -1.31, "PBEsol": -1.51, "LDA": -1.57, "HSE06": -1.4}, "thickness_coupling_kt2_percent": {"r²SCAN+rVV10": 9.8, "r²SCAN": 9.3, "PBEsol": 11.1, "LDA": 11.6, "HSE06": 10.3}, "C33_GPa": {"r²SCAN+rVV10": 293, "r²SCAN": 292, "PBEsol": 268, "LDA": 280, "HSE06": 289}, "C11_GPa": {"r²SCAN+rVV10": 318, "r²SCAN": 317, "PBEsol": 299, "LDA": 313, "HSE06": 319}, "C12_GPa": {"r²SCAN+rVV10": 140, "r²SCAN": 137, "PBEsol": 136, "LDA": 144, "HSE06": 139}, "C13_GPa": {"r²SCAN+rVV10": 118, "r²SCAN": 115, "PBEsol": 116, "LDA": 123, "HSE06": 118}, "C44_GPa": {"r²SCAN+rVV10": 96, "r²SCAN": 97, "PBEsol": 89, "LDA": 92, "HSE06": 98}, "sound_speed_along_c_km_per_s": {"r²SCAN+rVV10": 9.34, "r²SCAN": 9.32, "PBEsol": 9.01, "LDA": 9.14, "HSE06": 9.3}, "gap_eV": {"r²SCAN+rVV10": 3.88, "r²SCAN": 3.9, "PBEsol": 3.26, "LDA": 3.44, "HSE06": 4.65}, "lattice_constants_A": {"r²SCAN+rVV10": [3.227, 5.074], "r²SCAN": [3.231, 5.083], "PBEsol": [3.233, 5.072], "LDA": [3.208, 5.03], "HSE06": [3.228, 5.066]}, "what_explains_them_in_r²SCAN+rVV10": {"c_over_a": 1.572, "mean_u": 0.3868, "least_and_most_buckling_of_a_column_A": [0.21, 0.69], "volume_per_cation_site_A3": 22.88, "density_g_per_cm3": 3.724, "by_element": {"Al": {"coordination": 3.9, "bond_A": 1.908, "bader_charge_e": 2.49, "born_charge_11_33_e": [2.58, 2.7], "shift_against_N_pm_per_MV_per_cm": 0.24, "shift_against_N_pm_per_percent_of_strain": 0.88}, "Y": {"coordination": 4.1, "bond_A": 2.205, "bader_charge_e": 1.97, "born_charge_11_33_e": [3.21, 3.34], "shift_against_N_pm_per_MV_per_cm": 0.4, "shift_against_N_pm_per_percent_of_strain": 2.27}, "N": {"coordination": 3.7, "bond_A": 1.924, "bader_charge_e": -2.4, "born_charge_11_33_e": [-2.69, -2.8]}}, "largest_shear_stress_that_the_held_shape_leaves_GPa": 1.5, "effective_polar_frequency_11_33_per_cm": [598, 531], "ions'_part_of_the_permittivity_33": {"linear": 6.17, "between fields of ±1 MV/cm": 6.16}, "with_the_ions_clamped": {"e33_C_per_m2": -0.48, "C33_GPa": 408}, "ions'_part_of_e33_C_per_m2": {"linear": 2.24, "between strains of ±0.5%": 2.25}}}}, "changes": {"from": "AlN with Y on 16.7% of the cation sites, stress-free", "the wurtzite phase's static permittivity along c": {"r²SCAN+rVV10": -0.35, "r²SCAN": -0.36, "PBEsol": -0.35, "LDA": -0.35, "HSE06": -0.36, "methods_agree_on_the_sign": "yes"}, "the wurtzite phase's e33, in C/m²": {"r²SCAN+rVV10": -0.03, "r²SCAN": -0.03, "PBEsol": -0.04, "LDA": -0.05, "HSE06": -0.04, "methods_agree_on_the_sign": "yes"}, "the wurtzite phase's d33 with its plane clamped, in pm/V": {"r²SCAN+rVV10": -0.15, "r²SCAN": -0.14, "PBEsol": -0.21, "LDA": -0.22, "HSE06": -0.17, "methods_agree_on_the_sign": "yes"}, "the wurtzite phase's thickness coupling kt², in %": {"r²SCAN+rVV10": -0.1, "r²SCAN": 0.0, "PBEsol": -0.2, "LDA": -0.2, "HSE06": -0.1, "methods_agree_on_the_sign": "too close to tell"}, "the wurtzite phase's C33, in GPa": {"r²SCAN+rVV10": 2, "r²SCAN": 1, "PBEsol": 3, "LDA": 2, "HSE06": 2, "methods_agree_on_the_sign": "too close to tell"}}, "r²SCAN+rVV10_structure_of_the_wurtzite_phase": {"cell_A": [[9.68, 0.0, 0.0], [0.0, 11.178, 0.0], [0.0, 0.0, 10.148]], "fractional_positions": {"Al": "0.9962 0.0031 0.9929; 0.1519 0.2523 0.0002; 0.0085 0.1711 0.2492; 0.1602 0.4206 0.2567; 0.9933 0.9999 0.5068; 0.1618 0.2572 0.5002; 0.0051 0.1701 0.7498; 0.1538 0.4131 0.7440; 0.9903 0.4942 0.9996; 0.1519 0.7530 0.9990; 0.0013 0.6581 0.2480; 0.1631 0.9169 0.2552; 0.9949 0.5010 0.4999; 0.1549 0.7469 0.4989; 0.0034 0.6640 0.7506; 0.1563 0.9135 0.7500; 0.3314 0.1714 0.2587; 0.4926 0.2604 0.5110; 0.3208 0.1725 0.7512; 0.4998 0.4290 0.7421; 0.3251 0.6744 0.2615; 0.5044 0.9125 0.2612; 0.3245 0.5054 0.5125; 0.5072 0.7424 0.5020; 0.3244 0.6762 0.7417; 0.5039 0.9104 0.7497; 0.6759 0.0003 0.0014; 0.8426 0.2466 0.0045; 0.6647 0.1631 0.2597; 0.8376 0.4159 0.2482; 0.6736 0.9870 0.5047; 0.8429 0.2535 0.4946; 0.8413 0.4185 0.7504; 0.6846 0.5017 0.9939; 0.8456 0.7401 0.9966; 0.6761 0.6615 0.2566; 0.6744 0.4995 0.5081; 0.8380 0.7472 0.5046; 0.6788 0.6616 0.7449; 0.8361 0.9072 0.7535", "Y": "0.3222 0.9977 0.9987; 0.5088 0.2527 0.9890; 0.4976 0.4256 0.2584; 0.3310 0.9998 0.4918; 0.3120 0.5082 0.9830; 0.5143 0.7445 0.9942; 0.6768 0.1627 0.7300; 0.8440 0.9154 0.2408", "N": "0.0291 0.0166 0.1771; 0.1696 0.2578 0.1924; 0.0034 0.1644 0.4381; 0.1609 0.4216 0.4472; 0.9951 0.0036 0.6949; 0.1634 0.2503 0.6855; 0.9988 0.1647 0.9389; 0.1318 0.4036 0.9276; 0.0000 0.4949 0.1899; 0.1613 0.7547 0.1917; 0.9965 0.6616 0.4374; 0.1375 0.9054 0.4384; 0.9984 0.5044 0.6873; 0.1592 0.7527 0.6843; 0.0046 0.6567 0.9407; 0.1346 0.9057 0.9312; 0.3342 0.9979 0.2325; 0.5005 0.2362 0.2070; 0.3304 0.1939 0.4426; 0.4988 0.4270 0.4763; 0.3301 0.9983 0.7176; 0.4793 0.2617 0.7005; 0.3082 0.1821 0.9337; 0.5178 0.4419 0.9314; 0.3071 0.5170 0.2034; 0.5021 0.7445 0.2157; 0.3290 0.6705 0.4519; 0.5227 0.9017 0.4446; 0.3219 0.5057 0.7036; 0.5028 0.7424 0.6956; 0.3111 0.6946 0.9241; 0.5219 0.9293 0.9315; 0.6497 0.0054 0.1898; 0.8351 0.2475 0.1980; 0.6666 0.1650 0.4595; 0.8325 0.4164 0.4372; 0.6707 0.9716 0.6872; 0.8622 0.2645 0.6789; 0.6981 0.1553 0.9457; 0.8343 0.4077 0.9404; 0.6876 0.5058 0.1823; 0.8375 0.7278 0.1835; 0.6741 0.6610 0.4468; 0.8367 0.9125 0.4576; 0.6758 0.4979 0.6919; 0.8420 0.7455 0.6921; 0.7013 0.6550 0.9264; 0.8356 0.9090 0.9521"}}, "run_times": ["one phase's search with PET-MAD, and its r²SCAN+rVV10 relaxations in our DFT code (96 atoms): 164 s on 4 vCPUs (AMD EPYC).", "one phase's search with PET-MAD, and its r²SCAN+rVV10 relaxations in our DFT code (96 atoms): 208 s on 8 vCPUs (Intel Xeon).", "r²SCAN+rVV10 relaxations and responses to fields and strains, for 1 phase, in our DFT code (96 atoms): 856 s on 8 vCPUs (AMD EPYC).", "the phases relaxed again in r²SCAN, in our DFT code, with steps from PET-MAD (96 atoms): 38 s on 4 vCPUs (AMD EPYC).", "r²SCAN relaxations and responses to fields and strains, for 1 phase, in our DFT code (96 atoms): 496 s on 8 vCPUs (AMD EPYC).", "the phases relaxed again in PBEsol, in our DFT code, with steps from PET-MAD (96 atoms): 31 s on 4 vCPUs (AMD EPYC).", "PBEsol relaxations and responses to fields and strains, for 1 phase, in our DFT code (96 atoms): 384 s on 8 vCPUs (AMD EPYC).", "the phases relaxed again in LDA, in our DFT code, with steps from PET-MAD (96 atoms): 41 s on 4 vCPUs (AMD EPYC).", "LDA relaxations and responses to fields and strains, for 1 phase, in our DFT code (96 atoms): 305 s on 8 vCPUs (AMD EPYC).", "HSE06 relaxations and responses to fields and strains, for 1 phase, in our DFT code (96 atoms): 105 s on one H200."]}